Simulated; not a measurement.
{"material": "amorphous SiO₂/largely crystalline HfO₂ with an oxide layer of 50% Ce and 50% Te", "family": "dipole layers between amorphous silica and largely crystalline hafnia", "design": {"dopant": "Ce", "codopant": "Te", "share": 50}, "added_cations_1e14_per_cm2": {"Ce": 3.63, "Te": 3.63}, "method": "Learned potentials made this structure. NEP89 quenched the two films, and PET-MAD relaxed them, and then, with every mass set to 25 u, melted the middle of the stack at 5000 K, held it at 3200 K for 4.5 ps, cooled it to 1400 K in 9 ps and then to 100 K, and relaxed it. r²SCAN in our DFT code at 500 eV (PAW, Γ point, dipole correction) then relaxed it for up to 12 steps, towards 0.12 eV/Å. Atoms tagged 0 stayed where the potentials put them, and those tagged 2 moved as one body. The undoped stacks' and crystalline oxides' values were calculated beforehand in our DFT code, with the same PAW files. A threshold shift is the vacuum step of a blank, which is the same stack with a layer of HfO₂, less this stack's.", "check_against_measurements": {"summary": "This method missed its check against measured shifts twice. At first, against the stack with no layer, only three of La, Al, Y, Mg and Sc had the right sign, where four were asked. The blank was brought in after that, and Ti, Ta, Sr and three lanthanides were tried, the last with Y standing in for them in the melt. Differences between layers were then 0.32 V off (root mean square), where 0.25 was allowed and predicting no change gives 0.44. Against the blank, ten of the 11 shifts were too negative, and two of the three measured as positive weren't reproduced. The most negative shift was about twice the largest reported for it, and for the four new elements with negative measured shifts, differences were no better than predicting none. So the check supports a large change's direction, and not its size. Most measured doses are unknown, and two values are inferred from abstracts. The other elements, and the gap, thickness and energy, are unchecked.", "properties": {"threshold shift": {"bar": "missed, with differences between layers 0.32 V off, where 0.25 was allowed and predicting no change gives 0.44, and two of three measured positive shifts not reproduced", "least_change_taken_as_resolved": "0.75 V"}}}, "limits": "There is no silicon channel, gate metal or fixed charge, and the layer was put at the interface by hand. The potentials have no explicit long-range electrostatics. PET-MAD's energies favour large dipoles more than r²SCAN's do, so it probably exaggerates differences between layers. The slab's free faces can set its gap. The melt's height is fixed by an assumed volume for each oxide, which the added thickness mostly repeats.", "zero_of_the_shifts": "The blank only adds HfO₂ to HfO₂, which should shift nothing, yet its vacuum step lies 0.26 ± 0.05 V from that of the stack with no layer, for an unknown cause. So the zero of these shifts is unsure by about that much, and those from the blank were mostly more negative than the measured ones.", "cells": 121, "threshold_shift_V": {"mean": -0.607, "standard_error": 0.07}, "added_thickness_angstrom": {"mean": 3.345, "standard_error": 0.027}, "slab_gap_r2SCAN_plus_HSE06_opening_eV": {"mean": 2.712, "standard_error": 0.061}, "energy_per_cation_from_crystalline_oxide_eV": {"mean": 0.174, "standard_error": 0.036}, "single_cells_shifts_V": [-1.67, -0.72, -1.66, -2.52, -1.05, 1.18, -0.56, -1.1, 0.72, -1.45, -0.22, 0.38, -1.16, -0.8, 0.54, -0.5, -2.27, -0.04, 0.39, 0.16, -0.21, -1.67, -1.16, 0.56, -0.27, -0.41, -0.5, -0.54, -0.2, -0.39, -0.58, -1.31, -2.11, -0.6, 0.42, -0.51, -1.62, -0.26, -0.9, -0.64, -0.31, 0.45, -0.98, -0.5, 0.0, -0.17, -1.36, 0.18, 0.1, -0.75, -0.38, -0.17, -0.8, 0.34, -1.36, -0.92, -1.42, -1.24, -1.57, -0.49, -0.75, 0.29, -0.18, -1.59, 0.24, -0.62, 0.2, -1.65, -0.57, 0.69, -0.6, -1.48, -1.33, -1.52, 0.36, -2.88, -1.87, -0.11, -0.57, -0.21, 0.07, -0.94, -0.35, -0.93, -0.4, -0.86, -0.05, -1.23, -0.93, -0.63, -0.39, -0.53, -0.42, -0.55, -0.88, -0.66, -1.47, -1.32, -0.37, -0.72, 0.81, -0.29, -0.43, -0.88, -0.92, 0.17, -0.81, -0.65, -0.36, -0.26, -0.9, -0.65, -0.55, -0.56, -0.05, 0.48, 0.33, -1.65, -2.93, 1.57, -0.63], "report": "Means over 121 cells, each ± its standard error. Learned potentials melted, quenched and relaxed them, and r²SCAN relaxed their middles further.\nLeft out: 6 because the gap was under 0.2 eV; 1 because an atom of the melt reached an outer face.\nThreshold shift from the blank: −0.61 ± 0.07 V. Single cells scatter by 0.77 V, with quartiles of −0.98, −0.56 and −0.18 V.\nThat is a dipole of −0.22 ± 0.03 D for each added cation, counted positive where the hafnia's side is positive.\nFrom the stack with no layer, the shift would be −0.35 ± 0.07 V. The check against measurements didn't settle which zero is better.\nFormal ionic charges on the same atoms, with no electronic screening, would give −5.95 ± 0.52 V from the blank.\nIn 4 of the cells, HSE06 at fixed atoms moves the shift by −0.11 ± 0.03 V. That isn't included.\nNo measured shift was compared for Ce.\nNo measured shift was compared for Te.\nCe: effective coordination number 5.0, with Ce–O bonds of 2.22 Å. Of its oxygens, 30% also bind Si and 56% Hf. Its depths have a standard deviation of 2.4 Å.\nTe: effective coordination number 3.3, with Te–O bonds of 1.92 Å. Of its oxygens, 28% also bind Si and 48% Hf. Its depths have a standard deviation of 2.0 Å.\nAgainst the stack with no layer, Si–O–Si bridges change by −1.6 ± 0.2 a cell, and oxygens on just one Si by +3.4 ± 0.4. Against the blank, whose HfO₂ itself opens about two bridges, they change by +0.4 ± 0.2 and −0.6 ± 0.4.\nThickness added to the stack with no layer: +3.34 ± 0.03 Å. The melt was held 3.23 Å taller, by an assumed 44.5 Å³ for each added cation with its oxygen, so this thickness mostly repeats an input.\nGap of the whole slab: 2.71 ± 0.06 eV, against 5.09 in the blank. It is r²SCAN's mean of 1.32 eV, plus the 1.39 eV that HSE06 adds in 4 of the cells.\nIn r²SCAN the highest filled state lies 88% on O, 5% on Te, with 32% in the two unmelted outer layers. In r²SCAN the lowest empty state lies 96% on Ce, with 0% in the two unmelted outer layers. A state's shares are as our DFT code divides it among the atoms, and another division would give other shares.\nEnergy to take in a cation from CeO₂ (space group 225, relaxed in r²SCAN in VASP) and TeO₂ (space group 61, relaxed in r²SCAN in VASP): +0.17 ± 0.04 eV. It includes what the fast quench leaves in the glass.\nr²SCAN's root mean square force on the melted atoms was 0.27 eV/Å before it relaxed them. The largest force left in a cell has a median of 0.11 eV/Å, and is at most 2.33.", "run_times": ["melt and quench of 2 cells with the learned potential PET-MAD, 64 runs (168 atoms): 3,313 to 7,117 s each on 4 vCPUs (AMD EPYC).", "r²SCAN relaxation in our DFT code, 127 runs (168 atoms): 425 to 18,325 s each on 16 vCPUs (AMD EPYC, Intel Xeon).", "HSE06 single point in our DFT code, 4 runs (168 atoms): 764 to 3,109 s each on 16 vCPUs (AMD EPYC, Intel Xeon)."]}